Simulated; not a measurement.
{"formula": "Sr2InO3F", "space_group": "P4/nmm", "property": "band gap", "method": {"name": "HSE06, without phonons or spin–orbit coupling, but for the values that name the coupling", "program": "dft", "known_error": "In our tests on 31 oxides and halides of Zn, Cd, Ga, In, Ge, Sn or Sb, HSE06's gap was nearly always narrower than the measured one, by 0.55 eV on average."}, "structure": {"origin_choice": 2, "cell": {"a": 4.101, "c": 13.103}, "sites": [["Sr", "2c", 0.25, 0.25, 0.1023], ["Sr", "2c", 0.25, 0.25, 0.3793], ["In", "2c", 0.25, 0.25, 0.7628], ["O", "2c", 0.25, 0.25, 0.9227], ["O", "4f", 0.75, 0.25, 0.2647], ["F", "2c", 0.25, 0.25, 0.5653]], "relaxed_in": "r²SCAN", "starting_structure": "a calculated one from the Open Quantum Materials Database"}, "values": {"band_gap_eV": 3.57, "gap_type": "indirect", "valence_top_at": "A", "conduction_bottom_at": "Γ", "least_direct_gap_eV": 4.52, "least_direct_gap_at": "Γ", "band_gap_with_spin_orbit_eV": 3.57}, "ground_state": {"method": "r²SCAN", "program": "dft", "energy_above_hull_meV_per_atom": 76, "band_gap_eV": 2.73, "magnetic_order": "none"}, "notes_on_the_results": {"notes": ["Spin–orbit coupling doesn't change the gap in r²SCAN on this structure, and so is taken not to change HSE06's."]}, "run_times": {"this_property": ["HSE06 single point with band energies (14 atoms, 50 k-points, bands at 2 k-points): 17 s on 16 vCPUs (AMD EPYC).", "r²SCAN+SOC single point with band energies (14 atoms, 50 k-points, with a search for the band edges over many further k-points): 12 s on 16 vCPUs (AMD EPYC).", "Together these used 7.7 vCPU-minutes.", "Of these, the runs added for a study of the band edges with spin–orbit coupling (methods run: r²SCAN+SOC) used 3.2 vCPU-minutes.", "A calculation may also rest on runs that weren't added for it."]}}